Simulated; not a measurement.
{"formula": "Bi2O2(SO4)", "space_group": "C2/c", "property": "electric field gradients and quadrupole couplings", "method": {"name": "r²SCAN", "program": "dft", "known_error": "In our tests on 74 crystals, 83 quadrupole couplings of various elements lay typically 10% from the measured ones, and within 25% four times in five, though small ones can be far off."}, "notes": ["The gradients are for atoms at rest. Vzz is the tensor's principal value of largest size. A coupling is the size of eQVzz/h, for the isotope's tabulated quadrupole moment Q (Stone, IAEA, INDC(NDS)-0833, 2021, and for Bi arXiv:2503.19488). A site's number counts its element's sites in the structure's order. The gradients are calculated with harder PAW data than usual, which can change the gradients at elements other than Bi by about a tenth.", "Spin–orbit coupling is left out, which can move the gradients at and beside Bi. In our tests it moved some heavy elements' by next to nothing, and Bi's in Bi₂Se₃ by over half.", "The remaining notes are on the crystal's structure and ground state.", "With spin–orbit coupling a gap in r²SCAN is usually too narrow, so it needn't be nearer the real one than the gap without."], "caution": "Some of these results are doubtful; see the notes after them.", "structure": {"cell": {"a": 14.228, "b": 4.229, "c": 8.189, "beta": 106.65}, "sites": [["Bi", "8f", 0.1678, -0.0116, 0.0835], ["S", "4e", 0, 0.45, 0.25], ["O", "8f", 0.0084, 0.2461, 0.4006], ["O", "8f", 0.09, 0.3559, 0.7825], ["O", "8f", 0.2481, 0.4734, 0.6221]], "relaxed_in": "r²SCAN", "starting_structure": "a calculated one from the Open Quantum Materials Database"}, "values": {"sites": {"Bi": {"Vzz_1e21_V_per_m2": -28.6, "asymmetry": 0.87, "Vzz_axis": "at 15° to its shortest bond (to O)", "isotope": "209Bi", "quadrupole_coupling_size_MHz": 292, "highest_NQR_line_MHz": 45.6}, "S": {"Vzz_1e21_V_per_m2": 0.152, "asymmetry": 0.72, "isotope": "33S", "quadrupole_coupling_size_MHz": 0.256, "highest_NQR_line_MHz": 0.138}, "O1": {"Vzz_1e21_V_per_m2": 12.8, "asymmetry": 0.43, "isotope": "17O", "quadrupole_coupling_size_MHz": 7.95, "highest_NQR_line_MHz": 2.31}, "O2": {"Vzz_1e21_V_per_m2": 13.1, "asymmetry": 0.09, "isotope": "17O", "quadrupole_coupling_size_MHz": 8.13, "highest_NQR_line_MHz": 2.44}, "O3": {"Vzz_1e21_V_per_m2": -2.79, "asymmetry": 0.49, "isotope": "17O", "quadrupole_coupling_size_MHz": 1.73, "highest_NQR_line_MHz": 0.497}}}, "ground_state": {"method": "r²SCAN", "program": "dft", "energy_above_hull_meV_per_atom": 0, "magnetic_order": "none"}, "notes_on_the_results": {"notes": ["By Löwdin's projections, Bi's p orbital along the axis of Vzz holds 0.54 electrons, and the two across it 0.49 each on average. These counts move charge from anions to cations, so they compare only between sites with like neighbours, and to about 0.03 electron. So small an imbalance says little about the gradient.", "Where the asymmetry is near 1, Vzz's sign and axis say little.", "The remaining notes are on the crystal's structure and ground state.", "Without spin–orbit coupling, a wide gap in r²SCAN of an oxide of Bi is typically within about 10% of the measured edge of absorption."]}, "run_times": {"this_property": ["r²SCAN single point with electric field gradients (18 atoms, 200 k-points, 800 eV cutoff): 10 s on 16 vCPUs (AMD EPYC).", "r²SCAN single point (18 atoms, 200 k-points): 12 s on 16 vCPUs (AMD EPYC).", "Together these used 5.9 vCPU-minutes."]}}